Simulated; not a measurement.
{"material": "amorphous In₅₅Zn₄₅ oxide", "family": "amorphous oxide semiconductors", "design": {"base": "In", "second": "Zn", "second_percent": 45, "third": null, "third_percent": 0, "fourth": null, "fourth_percent": 0}, "nominal_atomic_percent": {"In": 24.18, "O": 56.04, "Zn": 19.78}, "method": "One cell of this glass, which learned potentials quenched from the melt and DFT then relaxed. One cell's values scatter about the glass's. Springs kept the hot anions from pairing. So fast a quench leaves more disorder than a real glass has, and the composition may really crystallise or unmix. VASP then calculated the cells in r²SCAN+rVV10 at one k-point, without spin. A cell counts as relaxed if no force is over 0.15 eV/Å. A learned potential proposes how the ions follow a strain or a field, and directions in which it slides are pinned. That can leave one cell's modulus a fifth too high. The moduli are Voigt's averages, an upper bound. Neighbours are counted within 1.32 times the cation's usual distance to its three nearest anions, and their means are over the cations. The mean bond length averages each kind of bond's median. The formation energy is from the elements' crystals and molecules, whose runs had their own cutoff and k-meshes, with no correction. The electrons' responses are plain r²SCAN's. The spectrum is of independent electrons on a finer mesh, with the empty bands raised by HSE06's shift. Tauc's line is fitted where α is 30,000 to 200,000 per cm, and no gap is given where it ends well below the cells' lowest transitions. The index is at 633 nm, from ε∞ in a finite field, with that spectrum's dispersion.", "check_against_measurements": {"summary": "Against measurements on dense films and bulk glasses of oxides and oxynitrides, this method's mean error, and its root-mean-square error in a change, were: density 1% low and 5% (45 cases); Young's modulus 18% low and 21% (29 cases); index 1% high and 3% (34 cases); dielectric constant κ 3% low and 37% (76 cases); Tauc gap 13% low and 23% (31 cases, and 1 with no value). Over amorphous materials of all sorts, they were 1% high and 2% for 50 bond lengths, and 1% high and 13% for 53 coordination numbers. No formation energy or thermal conductivity was compared.", "properties": {"density": {"bar": "met", "least_change_taken_as_resolved": "12%"}, "Young's modulus": {"bar": "missed, with an error in a change of 21% (23% among films), against a bar of 11% and 64% for predicting no change", "least_change_taken_as_resolved": "26%"}, "refractive index": {"bar": "missed, with an error in a change of 4.1% among films, against a bar of 3.5% and 19% for predicting no change", "least_change_taken_as_resolved": "7%"}, "dielectric constant κ": {"bar": "missed, with an error in a change of 37% (45% among films), against a bar of 15% and 90% for predicting no change", "least_change_taken_as_resolved": "57%"}, "mean bond length": {"bar": "missed, with an error in a change of 2.7% among films, against a bar of 2% and 22% for predicting no change", "least_change_taken_as_resolved": "4%"}, "mean coordination number": {"bar": "missed, with an error in a change of 13% (15% among films), against a bar of 10% and 69% for predicting no change", "least_change_taken_as_resolved": "17%"}}}, "atoms_in_the_cell": {"In": 24, "O": 55, "Zn": 19}, "density_g_per_cm3": 6.294, "youngs_modulus_gpa": 100.056, "mean_coordination": 5.07, "mean_bond_length_angstrom": 2.098, "formation_energy_ev_per_atom": -1.663, "bulk_modulus_gpa": 115.705, "shear_modulus_gpa": 36.897, "failures": [], "structure_from_the_learned_potential": {"cubic_cell_side_angstrom": 10.907, "positions_angstrom": {"In": [[4.407, 2.078, 3.079], [8.035, 6.479, 10.709], [10.335, 0.916, 9.714], [6.602, 10.033, 3.725], [1.711, 9.173, 10.416], [3.7, 6.696, 8.698], [5.45, 9.432, 8.327], [7.932, 1.719, 3.495], [9.788, 8.524, 7.71], [3.689, 8.609, 3.13], [9.016, 7.009, 4.678], [2.043, 8.778, 7.39], [9.567, 4.419, 2.755], [1.726, 3.729, 8.717], [0.331, 6.355, 10.634], [4.927, 10.491, 0.885], [1.556, 6.184, 5.5], [9.714, 9.617, 1.645], [7.387, 1.712, 0.333], [1.912, 0.586, 1.68], [0.45, 9.356, 4.611], [6.597, 7.16, 2.572], [5.863, 4.257, 8.486], [0.388, 0.67, 6.891]], "O": [[9.35, 0.991, 7.76], [3.026, 4.928, 4.618], [8.717, 6.961, 6.718], [8.813, 2.563, 9.878], [7.726, 9.425, 8.12], [5.734, 2.681, 10.131], [6.027, 10.684, 10.04], [8.9, 4.122, 6.697], [10.832, 4.658, 9.377], [6.141, 0.981, 2.152], [10.653, 5.499, 4.404], [6.424, 3.1, 4.214], [7.88, 5.468, 3.666], [9.561, 2.812, 4.164], [10.114, 8.155, 3.327], [7.105, 0.549, 5.246], [0.324, 8.202, 0.836], [0.486, 7.768, 6.363], [1.86, 7.169, 9.498], [7.227, 8.123, 4.295], [8.479, 10.684, 2.958], [1.93, 10.331, 5.99], [0.453, 10.796, 3.051], [5.999, 5.363, 6.454], [5.654, 7.428, 8.697], [2.163, 2.337, 2.918], [4.905, 0.21, 7.297], [3.768, 1.283, 1.034], [4.656, 6.737, 3.492], [1.919, 7.896, 3.943], [3.997, 2.029, 5.183], [2.325, 3.505, 10.682], [6.496, 5.823, 1.05], [1.009, 1.763, 8.567], [2.994, 9.563, 1.283], [8.813, 0.087, 0.069], [9.632, 7.124, 9.318], [3.4, 9.166, 8.965], [9.618, 5.519, 0.898], [6.538, 2.532, 7.525], [0.832, 2.127, 5.477], [4.451, 10.292, 4.115], [7.939, 3.109, 1.787], [5.59, 8.96, 2.084], [0.662, 10.895, 0.195], [10.73, 3.013, 1.614], [1.72, 5.699, 1.718], [0.446, 9.727, 8.576], [8.062, 8.377, 0.701], [1.343, 4.433, 6.753], [3.854, 4.642, 8.647], [7.536, 5.357, 8.983], [3.292, 7.144, 6.642], [9.936, 10.005, 6.031], [4.546, 3.897, 2.007]], "Zn": [[7.804, 9.578, 10.104], [4.101, 3.1, 0.183], [5.851, 1.967, 5.81], [10.548, 3.763, 5.724], [9.936, 3.715, 10.889], [7.377, 4.42, 5.363], [4.54, 6.023, 5.383], [5.504, 1.329, 8.745], [3.413, 5.366, 2.709], [6.987, 6.763, 7.476], [8.2, 10.768, 6.644], [6.453, 4.257, 2.25], [8.484, 2.694, 7.933], [0.712, 7.13, 2.531], [0.26, 1.796, 3.606], [3.701, 0.153, 5.717], [9.43, 5.443, 8.108], [2.452, 3.219, 5.38], [1.603, 3.726, 1.533]]}}, "structure_relaxed_by_dft": {"cubic_cell_side_angstrom": 10.877, "positions_angstrom": {"In": [[4.406, 2.086, 3.075], [8.013, 6.458, 10.673], [10.313, 0.912, 9.694], [6.586, 10.001, 3.71], [1.708, 9.156, 10.396], [3.697, 6.648, 8.678], [5.434, 9.402, 8.326], [7.893, 1.719, 3.482], [9.76, 8.501, 7.694], [3.684, 8.581, 3.123], [8.991, 6.996, 4.666], [2.047, 8.741, 7.39], [9.54, 4.41, 2.746], [1.725, 3.72, 8.678], [0.344, 6.332, 10.61], [4.903, 10.468, 0.883], [1.558, 6.169, 5.481], [9.693, 9.594, 1.644], [7.362, 1.694, 0.327], [1.909, 0.595, 1.694], [0.455, 9.328, 4.601], [6.592, 7.143, 2.555], [5.857, 4.243, 8.462], [0.394, 0.657, 6.88]], "O": [[9.332, 0.98, 7.747], [3.015, 4.918, 4.589], [8.705, 6.937, 6.701], [8.79, 2.539, 9.854], [7.691, 9.386, 8.098], [5.724, 2.687, 10.105], [6.027, 10.666, 10.022], [8.868, 4.116, 6.671], [10.799, 4.64, 9.346], [6.119, 0.98, 2.143], [10.633, 5.491, 4.365], [6.377, 3.097, 4.187], [7.85, 5.464, 3.637], [9.501, 2.824, 4.167], [10.079, 8.141, 3.318], [7.073, 0.554, 5.229], [0.327, 8.184, 0.833], [0.486, 7.739, 6.358], [1.856, 7.148, 9.447], [7.193, 8.1, 4.31], [8.456, 10.659, 2.95], [1.926, 10.287, 5.978], [0.449, 10.766, 3.046], [5.986, 5.343, 6.443], [5.64, 7.397, 8.69], [2.165, 2.346, 2.945], [4.885, 0.198, 7.279], [3.747, 1.295, 1.027], [4.66, 6.715, 3.476], [1.918, 7.867, 3.936], [3.978, 2.023, 5.173], [2.305, 3.535, 10.651], [6.46, 5.814, 1.021], [1.036, 1.752, 8.547], [2.978, 9.533, 1.291], [8.797, 0.07, 0.079], [9.611, 7.122, 9.311], [3.399, 9.167, 8.971], [9.597, 5.497, 0.898], [6.53, 2.517, 7.507], [0.807, 2.102, 5.46], [4.44, 10.277, 4.088], [7.922, 3.102, 1.774], [5.577, 8.927, 2.063], [0.677, 0.007, 0.199], [10.702, 2.967, 1.627], [1.716, 5.693, 1.68], [0.446, 9.709, 8.558], [8.042, 8.335, 0.736], [1.315, 4.435, 6.726], [3.836, 4.593, 8.588], [7.531, 5.331, 8.957], [3.303, 7.126, 6.623], [9.902, 9.97, 6.011], [4.526, 3.894, 1.991]], "Zn": [[7.79, 9.529, 10.089], [4.081, 3.105, 0.17], [5.822, 1.964, 5.809], [10.517, 3.748, 5.716], [9.904, 3.696, 10.864], [7.356, 4.405, 5.338], [4.538, 5.994, 5.359], [5.479, 1.328, 8.723], [3.411, 5.365, 2.683], [6.974, 6.75, 7.452], [8.171, 10.747, 6.622], [6.432, 4.255, 2.223], [8.474, 2.694, 7.912], [0.702, 7.105, 2.529], [0.218, 1.794, 3.588], [3.682, 0.153, 5.699], [9.421, 5.433, 8.082], [2.418, 3.197, 5.297], [1.599, 3.711, 1.543]]}}, "run_times": ["melt and quench on the learned potential PET-MAD-S 1.6, 6 runs (98 to 100 atoms): 5,509 to 9,706 s each on 4 vCPUs (AMD EPYC, Intel Xeon).", "r²SCAN+rVV10 relaxation in VASP, 6 runs (98 to 100 atoms): 1,051 to 4,420 s each on 16 vCPUs (AMD EPYC).", "r²SCAN response to a field in VASP, 4 runs (98 to 100 atoms): 3,193 to 4,821 s each on 16 vCPUs (AMD EPYC).", "r²SCAN+rVV10 force constants in VASP, 4 runs (98 to 100 atoms): 1,551 to 1,962 s each on 16 vCPUs (AMD EPYC, Intel Xeon).", "r²SCAN+rVV10 elastic constants in VASP, 6 runs (98 to 100 atoms): 2,269 to 5,732 s each on 16 vCPUs (AMD EPYC, Intel Xeon).", "HSE06 levels in VASP, 4 runs (98 to 100 atoms): 286 to 470 s each on 16 vCPUs (AMD EPYC).", "r²SCAN optical spectrum in VASP, 4 runs (98 to 100 atoms): 1,466 to 2,830 s each on 16 vCPUs (AMD EPYC)."]}